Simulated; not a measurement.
{"formula": "WBr2Cl2", "space_group": "C2/m", "property": "orbital make-up of the electronic states", "method": {"name": "r²SCAN+U+rVV10 (U = 3 eV on W), with Löwdin's projections of the states", "program": "our DFT code", "known_error": "In our tests on eleven compounds of Cr to Ni, VASP's U, which acts on other orbitals than our DFT code's, gave the d states 1 to 9 points more of the valence edge, in one made the lowest empty state another band's, and moved the d states' centre up by up to 0.4 eV and the anion's p down by up to 0.6 in the five where those were compared, while another choice of orbitals often changes a share by 10 to 60% of itself."}, "notes": ["Our DFT code projects the states on free atoms' orbitals, made orthogonal by Löwdin's method, and our own script averages over energy, so counts and shares are approximate.", "A shell's centre is the mean energy of the middle 80% of its filled states, over all its element's atoms, and its marks are the means around their 10% and 90% points. Its count includes its share of the bonds, so a formally empty shell has one too.", "Energies are from the valence-band top, and states are counted down to −17 eV. A shell may have gaps between its marks, so its centre is a mean and needn't be a level. Weight in a distant band can pull a mark far out, and the centre too.", "The U lowers the filled states of the shell that it acts on and raises the empty ones, so these figures depend on its size.", "The shares of the highest filled and the lowest empty state are means over any states that are degenerate with them. Those within 0.3 eV can differ, since a flatter band nearby can outweigh that state.", "The rest of the states lies in shells that aren't named, such as most elements' outer s, or in no orbital, as between the atoms. Most metals' empty p shells aren't projected on, so their neighbours' counts and shares take in part of that weight.", "These states are calculated without spin–orbit coupling, which would split Br 4p and W 5d.", "The remaining notes are on the crystal's structure and ground state.", "The magnetic orders were compared without spin–orbit coupling, which is strong on W, and can change which is lowest.", "r²SCAN+U+rVV10 can choose the wrong magnetic order, or give one to a crystal that really has none.", "With a U, an order of the d orbitals can distort a crystal far more than it really does."], "caution": "The crystal's structure or ground state is in some doubt; see the notes after the results.", "structure": {"cell": {"a": 8.933, "b": 8.111, "c": 3.71, "beta": 91.45}, "sites": [["W", "2a", 0, 0, 0], ["Br", "4i", 0.2046, 0, 0.5044], ["Cl", "4g", 0, 0.2858, 0]], "relaxed_in": "r²SCAN+U+rVV10 (U = 3 eV on W)", "starting_structure": "a calculated one, made by putting other elements into a structure from the Materials Project or the Crystallography Open Database and relaxing it with the learned potential PET-OMat"}, "values": {"filled_shells": {"W 5d": {"electrons_per_atom": 4.3, "centre_eV": null, "lower_mark_eV": null, "upper_mark_eV": -1.0}, "Br 4p": {"electrons_per_atom": 5.2, "centre_eV": -3.14, "lower_mark_eV": -5.1, "upper_mark_eV": -1.3}, "Cl 3p": {"electrons_per_atom": 5.4, "centre_eV": -2.62, "lower_mark_eV": -4.7, "upper_mark_eV": -1.1}}, "shares_within_0.3_eV_of_the_valence_band_top_percent": {"Cl 3p": 50, "W 5d": 37, "Br 4p": 13, "the rest": 1}, "shares_within_0.3_eV_of_the_conduction_band_bottom_percent": {"W 5d": 68, "Cl 3p": 23, "Br 4p": 8, "the rest": 2}, "shares_of_the_highest_filled_state_percent": {"Cl 3p": 49, "W 5d": 36, "Br 4p": 14, "the rest": 1}, "shares_of_the_lowest_empty_state_percent": {"W 5d": 69, "Cl 3p": 25, "Br 4p": 4, "the rest": 2}}, "ground_state": {"method": "r²SCAN+U+rVV10", "program": "our DFT code", "energy_above_hull_meV_per_atom": 23, "magnetic_order": "antiferromagnetic"}, "notes_on_the_results": {"notes": ["Part of W 5d lies far down, among the s bands, which pull its lower mark down to −8.2 eV, and can pull its centre too, which comes out at −3.76 eV, so neither is given as a value.", "The remaining notes are on the crystal's structure and ground state.", "The crystal's relaxation began in space group Immm with 10 atoms in the primitive cell, and didn't keep that symmetry.", "The electrons with a U may settle in several states, and this is the lowest that a search found in this cell.", "A U works against bonds between atoms of Mo or W, and favours moments in their place. In this crystal, atoms of Mo or W have moments, and their polyhedra share edges or faces. Not all such neighbours really bond. But if these do, their moments, their couplings and the gap may be false, and a form with shorter bonds may be more stable.", "The gap in r²SCAN+U+rVV10 may be too narrow, but a U on Mo or W can also open a gap in a crystal that is really a metal."]}, "run_times": {"this_property": ["Our DFT code, r²SCAN+U+rVV10 single point with density of states (10 atoms, 5×5×5 k-mesh, 10×10×10 k-mesh for the density of states, spin-polarised): 37 s on 16 vCPUs (AMD EPYC)."]}}